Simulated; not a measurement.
{"material": "amorphous SiO₂/largely crystalline HfO₂ with an oxide layer of 50% Dy and 50% Pr", "family": "dipole layers between amorphous silica and largely crystalline hafnia", "design": {"dopant": "Pr", "codopant": "Dy", "share": 50}, "added_cations_1e14_per_cm2": {"Dy": 3.63, "Pr": 3.63}, "method": "Learned potentials made this structure. NEP89 quenched the two films, and PET-MAD relaxed them, and then, with every mass set to 25 u, melted the middle of the stack at 5000 K, held it at 3200 K for 4.5 ps, cooled it to 1400 K in 9 ps and then to 100 K, and relaxed it. r²SCAN in our DFT code at 500 eV (PAW, Γ point, dipole correction) then relaxed it for up to 12 steps, towards 0.12 eV/Å. Atoms tagged 0 stayed where the potentials put them, and those tagged 2 moved as one body. The undoped stacks' and crystalline oxides' values were calculated beforehand in our DFT code, with the same PAW files. A threshold shift is the vacuum step of a blank, which is the same stack with a layer of HfO₂, less this stack's. The learned potential is poor for open 4f shells, so it melted Y in place of Dy, and only the DFT relaxation tells the two apart. There Dy is trivalent, with its 4f electrons held in the core, so their levels are left out of the gap. The learned potential is poor for open 4f shells, so it melted La in place of Pr, and only the DFT relaxation tells the two apart. There Pr is trivalent, with its 4f electrons held in the core, so their levels are left out of the gap.", "check_against_measurements": "This method missed its check: for six elements, differences between mean shifts were 0.32 V off, where 0.25 was allowed and predicting no change gives 0.44. That supports a large change's direction, and not its size. The other quantities are unchecked. Measured with Dy alone, in other stacks: about −0.25 V from a 1 nm cap, of which an unknown share reached the interface (Van Elshocht et al., Journal of Vacuum Science and Technology B 27, 209, 2009). No measured shift was compared for Pr.", "limits": "There is no silicon channel, gate metal or fixed charge, and the layer was put at the interface by hand. The potentials have no explicit long-range electrostatics. PET-MAD's energies favour large dipoles more than r²SCAN's do, so it probably exaggerates differences between layers. The slab's free faces can set its gap. The melt's height is fixed by an assumed volume for each oxide, which the added thickness mostly repeats.", "note": "This is one small glass. Its step scatters from glass to glass by 0.6 to 1.2 V, depending on the layer, so only the mean of many is a prediction. A state's shares are as our DFT code divides it among the atoms, and another division would give other shares.", "caution": "Some of these results are doubtful; see the notes after them.", "zero_of_the_shifts": "The blank only adds HfO₂ to HfO₂, which should shift nothing, yet its vacuum step lies 0.26 ± 0.05 V from that of the stack with no layer, for an unknown cause. So the zero of these shifts is unsure by about that much, and those from the blank were mostly more negative than the measured ones.", "threshold_shift_of_all_cells_V": {"mean": -0.549, "standard_error": 0.068, "cells": 128, "mean_from_the_stack_with_no_layer": -0.284}, "r2SCAN": {"vacuum_step_hafnia_less_silica_eV": 0.131, "slab_gap_eV": 3.953, "highest_filled_state_shares": {"Si": 0.0, "O": 0.95, "Hf": 0.04, "Dy": 0.0, "Pr": 0.0}, "lowest_empty_state_shares": {"Si": 0.18, "O": 0.69, "Hf": 0.01, "Dy": 0.08, "Pr": 0.03}, "threshold_shift_V": -2.106, "largest_force_left_eV_per_angstrom": 0.112, "dopants": {"Dy": {"effective_coordination_number": 4.55, "oxygen_bond_angstrom": 2.212, "share_of_its_oxygens_on_Si": 0.6, "share_of_its_oxygens_on_Hf": 0.33}, "Pr": {"effective_coordination_number": 5.63, "oxygen_bond_angstrom": 2.432, "share_of_its_oxygens_on_Si": 0.54, "share_of_its_oxygens_on_Hf": 0.46}}, "Si_O_Si_bridges": 41, "oxygens_on_one_Si": 14, "O_O_bonds": 0}, "structure_from_the_learned_potentials": {"cell_angstrom": [10.5, 10.5, 30.0], "elements": "Si Si O O O Si O Si Si O O Si O O Si O O O O O O Si O O Si Si Si Si O O O Si O O O O Si O Si O O O O O Si O O O Si O O Si O Si O O Si O O O Si O Si O O O O O Si O Si O O O O Hf O Hf O Hf O O Hf O Hf Hf O O Hf O O O Hf O Hf O Hf O O O Hf O Hf O Hf Hf O Hf O O O O O O O O O O O O Hf O O O O Hf Hf O O Hf O O O Hf Hf Hf O Hf O O Hf O O O Dy Pr Dy O O O Pr Pr O O O O O Dy O Dy O Pr O O", "tags": "01101100010001111011011010111101100111011111110010010011101000001100010021211111222212222112121221111122111221211121212122121212122221222111221111111111111111111111", "positions_angstrom": [[5.265, 9.789, 6.528], [7.481, 5.796, 9.535], [0.688, 4.454, 13.965], [4.364, 3.748, 6.933], [8.517, 5.261, 10.682], [0.99, 4.255, 12.423], [2.082, 4.79, 7.583], [4.171, 7.804, 8.541], [0.012, 1.104, 7.255], [6.864, 9.258, 10.948], [4.382, 6.175, 8.261], [0.307, 8.926, 6.263], [2.952, 1.602, 7.738], [5.717, 3.384, 17.141], [8.451, 8.895, 11.297], [6.855, 3.394, 14.808], [7.144, 5.642, 13.553], [5.263, 8.869, 7.905], [10.403, 3.356, 11.557], [9.057, 10.289, 11.751], [6.665, 4.502, 9.053], [5.7, 8.05, 11.004], [1.801, 2.937, 9.463], [0.81, 10.486, 6.366], [2.294, 0.975, 14.47], [8.231, 9.89, 6.5], [1.672, 8.584, 15.478], [7.06, 7.267, 13.43], [2.523, 4.017, 12.122], [2.132, 0.612, 12.841], [0.596, 0.721, 8.753], [6.019, 4.729, 14.361], [0.82, 1.586, 14.842], [3.448, 6.298, 5.892], [4.139, 8.991, 5.602], [8.42, 7.775, 12.551], [3.416, 0.625, 11.782], [6.852, 2.569, 11.046], [2.056, 1.378, 9.071], [6.649, 1.205, 16.3], [9.285, 8.222, 10.097], [4.6, 10.108, 12.061], [6.52, 6.856, 10.254], [4.813, 4.286, 13.381], [9.992, 4.674, 10.622], [4.21, 2.051, 12.079], [1.498, 8.148, 5.472], [10.365, 4.466, 9.06], [7.003, 2.775, 16.364], [6.758, 9.815, 5.841], [2.825, 8.132, 7.683], [5.96, 3.366, 9.979], [8.307, 6.558, 8.352], [2.994, 7.885, 6.075], [4.311, 8.1, 10.147], [2.777, 0.601, 10.285], [4.082, 3.674, 12.096], [8.932, 0.849, 6.892], [0.305, 7.385, 18.907], [9.318, 9.075, 5.574], [3.603, 5.219, 7.153], [0.397, 2.699, 7.144], [4.455, 2.186, 7.539], [5.073, 0.924, 6.702], [4.762, 4.2, 10.742], [0.444, 5.653, 11.637], [5.297, 2.321, 8.938], [10.45, 8.149, 7.682], [1.056, 3.74, 8.253], [5.711, 7.647, 12.586], [9.045, 8.014, 8.511], [8.076, 9.159, 7.933], [2.051, 5.692, 24.468], [2.026, 4.065, 16.997], [9.047, 5.692, 24.465], [9.109, 8.589, 19.113], [7.179, 7.376, 18.813], [3.808, 6.054, 20.413], [0.201, 8.854, 14.741], [7.299, 0.727, 20.399], [9.04, 2.883, 24.524], [2.046, 0.442, 24.474], [0.298, 1.734, 24.102], [0.302, 0.48, 22.519], [9.007, 3.324, 19.188], [9.054, 9.571, 23.005], [9.052, 0.443, 24.476], [0.297, 3.206, 22.716], [3.799, 6.982, 24.1], [9.089, 1.868, 20.617], [5.502, 7.159, 20.627], [5.549, 8.132, 24.528], [7.252, 6.042, 20.436], [5.544, 0.442, 24.461], [1.975, 8.581, 19.121], [7.307, 0.475, 22.518], [2.05, 4.32, 22.997], [9.025, 4.568, 20.866], [0.141, 4.676, 18.836], [2.013, 4.588, 20.763], [5.539, 3.361, 19.198], [5.561, 9.844, 20.785], [9.044, 4.317, 22.999], [7.285, 5.728, 22.518], [0.262, 5.99, 20.383], [3.732, 0.787, 20.421], [8.526, 3.228, 16.852], [5.542, 4.322, 23.001], [2.051, 2.884, 24.525], [8.999, 7.11, 20.594], [2.049, 8.134, 24.526], [2.037, 9.848, 20.842], [0.298, 9.893, 18.88], [5.474, 1.859, 20.627], [7.304, 8.452, 22.715], [0.268, 2.212, 18.666], [5.544, 5.69, 24.479], [9.043, 9.857, 20.848], [3.787, 0.473, 22.513], [9.726, 5.662, 15.745], [5.55, 9.563, 22.997], [5.542, 2.882, 24.525], [2.078, 7.129, 20.601], [3.8, 8.448, 22.708], [2.002, 8.298, 17.02], [3.794, 1.733, 24.094], [1.975, 3.424, 19.035], [3.796, 3.196, 22.7], [5.555, 4.612, 20.85], [7.298, 6.981, 24.102], [0.302, 8.452, 22.706], [0.304, 5.729, 22.513], [7.292, 3.202, 22.706], [0.298, 0.755, 20.351], [0.302, 6.986, 24.096], [2.051, 9.57, 22.999], [3.803, 5.725, 22.516], [5.534, 8.653, 19.064], [2.011, 1.9, 20.524], [3.819, 7.378, 18.713], [7.295, 1.736, 24.096], [9.054, 8.132, 24.528], [3.836, 4.754, 18.847], [7.352, 4.765, 18.865], [7.493, 9.682, 16.227], [7.755, 6.231, 16.796], [0.163, 3.643, 16.031], [7.246, 7.886, 14.877], [3.578, 1.774, 14.903], [3.772, 2.177, 18.736], [6.597, 0.884, 12.508], [4.374, 0.746, 16.851], [8.865, 8.302, 17.118], [5.517, 9.142, 17.03], [7.26, 2.208, 18.974], [7.373, 9.945, 18.823], [3.716, 9.982, 18.863], [10.04, 0.146, 13.65], [5.478, 5.634, 15.578], [10.456, 6.635, 14.068], [8.09, 0.288, 14.269], [3.393, 5.975, 16.746], [2.506, 9.986, 15.184], [2.021, 7.14, 14.776]]}, "structure_after_r2SCAN": {"cell_angstrom": [10.5, 10.5, 30.0], "elements": "Si Si O O O Si O Si Si O O Si O O Si O O O O O O Si O O Si Si Si Si O O O Si O O O O Si O Si O O O O O Si O O O Si O O Si O Si O O Si O O O Si O Si O O O O O Si O Si O O O O Hf O Hf O Hf O O Hf O Hf Hf O O Hf O O O Hf O Hf O Hf O O O Hf O Hf O Hf Hf O Hf O O O O O O O O O O O O Hf O O O O Hf Hf O O Hf O O O Hf Hf Hf O Hf O O Hf O O O Dy Pr Dy O O O Pr Pr O O O O O Dy O Dy O Pr O O", "tags": "01101100010001111011011010111101100111011111110010010011101000001100010021211111222212222112121221111122111221211121212122121212122221222111221111111111111111111111", "positions_angstrom": [[5.265, 9.789, 6.528], [7.456, 5.811, 9.53], [0.621, 4.456, 13.947], [4.364, 3.748, 6.933], [8.498, 5.311, 10.68], [0.914, 4.201, 12.418], [2.082, 4.79, 7.583], [4.171, 7.804, 8.541], [0.012, 1.104, 7.255], [6.794, 9.256, 10.877], [4.382, 6.175, 8.261], [0.307, 8.926, 6.263], [2.952, 1.602, 7.738], [5.334, 3.397, 17.027], [8.373, 8.901, 11.272], [6.579, 3.424, 14.728], [6.987, 5.654, 13.501], [5.263, 8.869, 7.905], [10.29, 3.346, 11.549], [8.929, 10.316, 11.726], [6.665, 4.502, 9.053], [5.631, 8.059, 10.972], [1.798, 2.934, 9.452], [0.81, 10.486, 6.366], [2.062, 1.048, 14.407], [8.231, 9.89, 6.5], [1.481, 8.62, 15.389], [6.936, 7.275, 13.395], [2.411, 3.854, 12.052], [2.06, 0.657, 12.782], [0.596, 0.721, 8.753], [5.819, 4.802, 14.315], [0.561, 1.638, 14.706], [3.448, 6.298, 5.892], [4.139, 8.991, 5.602], [8.303, 7.784, 12.519], [3.379, 0.641, 11.796], [6.872, 2.637, 11.03], [2.056, 1.378, 9.071], [6.41, 1.283, 16.238], [9.258, 8.244, 10.098], [4.543, 10.091, 12.044], [6.457, 6.87, 10.203], [4.589, 4.433, 13.336], [9.952, 4.673, 10.612], [4.226, 2.043, 12.104], [1.498, 8.148, 5.472], [10.365, 4.466, 9.06], [6.689, 2.861, 16.302], [6.758, 9.815, 5.841], [2.825, 8.132, 7.683], [5.938, 3.382, 9.983], [8.307, 6.558, 8.352], [2.994, 7.885, 6.075], [4.238, 8.106, 10.133], [2.797, 0.617, 10.272], [3.995, 3.659, 12.072], [8.932, 0.849, 6.892], [-0.056, 7.528, 18.821], [9.318, 9.075, 5.574], [3.603, 5.219, 7.153], [0.397, 2.699, 7.144], [4.455, 2.186, 7.539], [5.073, 0.924, 6.702], [4.698, 4.174, 10.719], [0.434, 5.619, 11.61], [5.297, 2.321, 8.938], [10.45, 8.149, 7.682], [1.056, 3.74, 8.253], [5.605, 7.651, 12.533], [9.045, 8.014, 8.511], [8.076, 9.159, 7.933], [1.669, 5.848, 24.345], [1.714, 4.226, 16.909], [8.665, 5.848, 24.341], [8.759, 8.732, 19.023], [6.814, 7.501, 18.666], [3.46, 6.196, 20.302], [0.013, 8.815, 14.636], [6.937, 0.863, 20.28], [8.658, 3.039, 24.401], [1.664, 0.598, 24.351], [-0.084, 1.89, 23.979], [-0.08, 0.636, 22.395], [8.647, 3.463, 19.074], [8.671, 9.727, 22.881], [8.67, 0.599, 24.352], [-0.085, 3.362, 22.592], [3.417, 7.138, 23.977], [8.74, 2.015, 20.481], [5.148, 7.318, 20.522], [5.166, 8.288, 24.404], [6.883, 6.183, 20.308], [5.162, 0.598, 24.337], [1.625, 8.708, 19.008], [6.925, 0.631, 22.394], [1.668, 4.476, 22.873], [8.642, 4.72, 20.735], [-0.238, 4.825, 18.702], [1.639, 4.742, 20.634], [5.174, 3.493, 19.104], [5.187, 9.996, 20.65], [8.662, 4.473, 22.875], [6.903, 5.884, 22.395], [-0.104, 6.127, 20.269], [3.358, 0.914, 20.301], [8.18, 3.401, 16.782], [5.16, 4.478, 22.877], [1.669, 3.04, 24.402], [8.621, 7.256, 20.478], [1.667, 8.29, 24.403], [1.672, 9.998, 20.713], [-0.048, 10.036, 18.752], [5.1, 2.006, 20.514], [6.921, 8.608, 22.592], [-0.081, 2.363, 18.491], [5.162, 5.846, 24.355], [8.673, 10.015, 20.722], [3.405, 0.629, 22.39], [9.517, 5.707, 15.587], [5.168, 9.719, 22.874], [5.159, 3.038, 24.402], [1.734, 7.275, 20.481], [3.418, 8.604, 22.584], [1.695, 8.306, 16.932], [3.412, 1.889, 23.971], [1.627, 3.568, 18.932], [3.414, 3.352, 22.576], [5.196, 4.765, 20.729], [6.916, 7.137, 23.979], [-0.08, 8.608, 22.582], [-0.079, 5.885, 22.39], [6.909, 3.358, 22.582], [-0.061, 0.901, 20.222], [-0.08, 7.142, 23.973], [1.668, 9.726, 22.875], [3.421, 5.881, 22.393], [5.173, 8.781, 18.945], [1.635, 2.051, 20.401], [3.496, 7.484, 18.597], [6.912, 1.892, 23.973], [8.672, 8.288, 24.404], [3.499, 4.869, 18.749], [6.976, 4.898, 18.722], [7.134, 9.73, 16.17], [7.578, 6.312, 16.72], [-0.117, 3.707, 15.993], [7.042, 7.91, 14.832], [3.286, 1.905, 14.88], [3.405, 2.303, 18.634], [6.533, 0.857, 12.376], [4.129, 0.946, 16.805], [8.584, 8.426, 17.026], [5.153, 9.266, 16.907], [6.896, 2.339, 18.868], [7.007, 10.078, 18.694], [3.359, 10.111, 18.731], [9.797, 0.115, 13.69], [5.33, 5.713, 15.551], [10.357, 6.626, 13.946], [7.829, 0.287, 14.214], [3.164, 6.069, 16.652], [2.255, 10.065, 15.146], [1.908, 7.194, 14.683]]}, "notes_on_the_results": {"known_limit": "Where our DFT code holds a lanthanide's 4f shell in the core, it uses pslibrary's PAW files with an added f projector. That projector was set by agreement with VASP, so a repeat in VASP isn't wholly independent. "}, "run_times": ["melt and quench of 2 cells with the learned potential PET-MAD, 64 runs (164 atoms): 3,172 to 6,674 s each on 4 vCPUs (AMD EPYC, Intel Xeon).", "r²SCAN relaxation in our DFT code, 128 runs (164 atoms): 151 to 1,107 s each on 16 vCPUs (AMD EPYC, Intel Xeon).", "HSE06 single point in our DFT code, 4 runs (164 atoms): 592 to 872 s each on 16 vCPUs (AMD EPYC, Intel Xeon)."]}